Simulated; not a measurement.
{"formula": "Ti4BN2", "space_group": "Cmcm", "property": "dilute substitutional solute", "of": {"solute": "Ni"}, "method": {"name": "r²SCAN supercell, relaxed in a fixed cell and corrected for its strain", "program": "dft", "known_error": "In pure non-magnetic metals, plain r²SCAN missed 22 measured heats of solution by 0.13 eV on average and up to 0.5, 32 changes of volume by 0.6 Å³ and up to 3.8, with transition metals' the worst, and 18 bindings with a vacancy by 0.07 eV and up to 0.2, and all three heats at saturation were 0.3 to 0.7 eV too high; no compound was checked."}, "notes": ["One atom of Ni took the place of one of B or Ti or N in a supercell of 98 atoms that repeats every 9.9 Å, and the atoms were relaxed in the fixed cell. Each of five unlike sites was calculated.", "An element's sites are numbered in the order in which the structure lists them."], "structure": {"cell": {"a": 3.047, "b": 9.879, "c": 10.212}, "sites": [["Ti", "4a", 0, 0, 0], ["Ti", "4c", 0, 0.4421, 0.25], ["Ti", "8f", 0, 0.2697, 0.6158], ["B", "4c", 0, 0.1064, 0.25], ["N", "8f", 0, 0.3642, 0.0632]], "relaxed_in": "r²SCAN", "starting_structure": "a calculated one from the Alexandria database"}, "values": {"replaces": "B", "heat_of_solution_from_its_element_eV": -0.15, "chemical_potential_of_the_replaced_atom_for_that_heat_from_its_element_eV": -1.49, "heat_of_solution_at_saturation_eV": 0.44, "change_of_volume_Å3_per_solute_atom": 6.0}, "ground_state": {"method": "r²SCAN", "program": "dft", "energy_above_hull_meV_per_atom": 26, "magnetic_order": "none"}, "notes_on_the_results": {"notes": ["Its heat of solution on B is −0.15 eV, counted from ferromagnetic fcc Ni (space group Fm-3m), so dissolving it gives off heat. By these energies the host lies above a mixture of other phases, and so can't grow in equilibrium. The conditions that those would set stand in for its growth, with a chemical potential, counted from the element at 0 K, of −1.49 eV for B. The heat would be 1.93 eV on Ti2, 2.22 eV on N, 2.27 eV on Ti3 and 3.29 eV on Ti1. At saturation the heat on B is 0.44 eV, with chemical potentials, counted from the elements at 0 K, of −0.59 eV for Ni and −1.49 eV for B, in equilibrium with solid TiB₂ from the Materials Project, solid Ti₆N₅ from Alexandria, solid Ti₂N from the Materials Project and solid Ti₄NiN₂ from Alexandria. That heat depends on how stable solid Ti₆N₅ and solid Ti₄NiN₂ really are, for which only a predicted structure was used. The higher the heat at saturation, the less dissolves. The host lies 26 meV per atom above its competing phases of other formulas, and is taken as level with them for the chemical potentials, which is a convention: setting them by the host and some of those phases could move a heat by many times that much.", "With the Ni on B, relaxing moves the nearest atoms: 6 Ti by 0.06 Å outwards. The Ni ends 0.08 Å off the site, and as nearest neighbours has 6 Ti at 2.34 to 2.41 Å. By the cell's stress and the host's bulk modulus, each atom of Ni would swell the crystal by 6.0 Å³, or 54% of a mean atom's volume. For the fixed cell's strain, 0.02 eV has been taken off its energy there. The Ni has next to no moment.", "On Ti2 the Ni would change the volume by −4.6 Å³, has next to no moment, and has 2 N at 2.08 Å and 2 B at 2.11 Å. On N it would change the volume by +10.4 Å³, ends 0.95 Å off the site, has next to no moment, and has 3 Ti at 2.12 to 2.16 Å and 1 B at 2.18 Å. On Ti3 it would change the volume by −3.0 Å³, has next to no moment, and has 3 N at 2.09 to 2.36 Å and 2 B at 2.11 Å. On Ti1 it would change the volume by −1.5 Å³, has a moment of 0.93 μB, and has 4 N at 2.14 Å.", "No site between the atoms was calculated. Each cell was relaxed again after the Ni had been pushed 0.3 Å off its place, so that no symmetry could hold it. That gained no more than 0.02 eV. A lower form may still have been missed. Zero-point motion and the entropy of vibrations are left out."]}, "run_times": {"this_property": ["Choice of a supercell: 2 s on 16 vCPUs (AMD EPYC).", "r²SCAN single point, 2 runs: 2.2 min (14 atoms, 1,008 k-points) and 7.9 min (98 atoms, 3×3×3 k-mesh, spin-polarised) on 4 vCPUs (Intel Xeon 6975P-C).", "r²SCAN single point, 5 runs: from 39 s (14 atoms, 1,008 k-points) to 7.4 min (98 atoms, 144 k-points) on 16 vCPUs, summing to 19 min.", "r²SCAN single point, 6 runs: from 4 s (14 atoms, 1,008 k-points) to 10 s (98 atoms, 144 k-points) on one H100 GPU, summing to 43 s.", "r²SCAN relaxation in a fixed cell, 13 runs (98 atoms, 3×3×3 k-mesh): from 5 s (5 steps) to 14 s (spin-polarised, 7 steps) on one H100 GPU, summing to 1.8 min.", "r²SCAN relaxation in a fixed cell, 11 runs (98 atoms, 3×3×3 k-mesh): from 49 s (4 steps) to 9.0 min (spin-polarised, 10 steps) on 16 vCPUs, summing to 38 min.", "Together these used 16 vCPU-hours and 2.5 min of an H100.", "Its runs, timed or not, include those on the perfect crystal, but not any shared ones behind its elements' energies and its competing phases."]}}